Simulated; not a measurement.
{"formula": "Fe3Sn2", "space_group": "Pnma", "property": "magnetocrystalline anisotropy and orbital moments", "method": {"name": "r²SCAN with spin–orbit coupling, in the projected form, by second variation, summed by tetrahedra, without the spins' canting", "program": "dft", "known_error": "On 20 ferromagnetic metals in our tests, given their measured structures and orders, it had the measured easy direction for 16 and the anisotropy constant within a factor of two for 10, but another order can reverse its sign. r²SCAN has no unique form for spins that can tilt. On 60 random magnets with small cells, in the DFT code but with smearing, older PAW data and coarser k-meshes, the spin–orbit part in its multicollinear form, which we trust less, differed from the projected form's by a median of 21%, and had the other sign for 6."}, "notes": ["The anisotropy field is 2K/M, the magnetic hardness is √(K/μ₀M²), and the bound on the energy product is for a coercivity as large as that field.", "The anisotropy is for 0 K, and includes the dipolar energy. We haven't tested the orbital moments against measurements.", "An element's sites are numbered as they come in the structure.", "The remaining notes are on the crystal's structure and ground state.", "r²SCAN puts the magnetic metals Cr, Fe and Co too low in energy beside many of their compounds, so one that has been made can seem unstable, most of all where that element is among its competing phases. r²SCAN puts grey tin, the reference for Sn, about 0.1 eV per atom too far below white tin, the metal (against the real difference in Mehl et al., arXiv:2010.07168). So a metal's formation energy can be about 0.1 eV too high for each Sn atom, as our fit to measured intermetallics also finds, with a wide scatter. That changes its energy above the hull only where elemental Sn is a competing phase.", "r²SCAN can give a metal moments that are too large, or that the real one lacks, and can choose the wrong order."], "caution": "The crystal's structure or ground state is in some doubt; see the notes after the results.", "structure": {"cell": {"a": 7.304, "b": 5.263, "c": 8.407}, "sites": [["Fe", "4c", 0.0899, 0.25, 0.1298], ["Fe", "8d", 0.2217, 0.5127, 0.8732], ["Sn", "4c", 0.396, 0.25, 0.6455], ["Sn", "4c", 0.4456, 0.25, 0.0844]], "relaxed_in": "r²SCAN", "starting_structure": "a guess, made by putting other elements into another crystal's structure, and relaxing or resizing it with learned potentials"}, "values": {"anisotropy_constant_MJ_per_m3": 0.79, "anisotropy_energy_meV_per_magnetic_atom": 0.13, "easy_axis": "c", "hard_axis": "a", "direction_is_clear_of_the_k_point_error": true, "anisotropy_field_T": 1.8, "magnetic_hardness_parameter": 0.92, "bound_on_the_energy_product_kJ_per_m3": 234, "spin_magnetisation_T": 1.08, "orbital_moments_μB": {"spins along c": {"Fe1": 0.068, "Fe2": 0.078, "Sn1": 0.0}, "spins along b": {"Fe1": 0.075, "Fe2": 0.069, "Sn1": 0.003}}}, "measured": ["Measured on Fe3Sn2 (R-3m): net moment 1.26 μB/atom (roughly, at 5 K, by magnetometry, on a single crystal).", "Measured on Fe3Sn2 (monoclinic): saturation moment per atom 1.29 μB."], "ground_state": {"method": "r²SCAN", "program": "dft", "energy_above_hull_meV_per_atom": 89, "magnetic_order": "ferromagnetic"}, "notes_on_the_results": {"notes": ["Spin–orbit coupling is added to the collinear state by second variation. In r²SCAN the spin moments within atomic spheres are Fe1 2.59, Fe2 2.73, Sn1 −0.11, Sn2 −0.07 μB.", "The easiest direction is c. Spins along b cost 0.133 meV per magnetic atom more, and along a, the hardest, 0.182. The barrier between the first two is K = 0.79 MJ/m³, to within about 0.03 from the k-points and how they are summed.", "In meV per magnetic atom, the energy along b less that along c is made of +0.151 from spin–orbit coupling in second variation with smearing, +0.004 from removing the smearing and −0.022 from the dipolar fields between the atoms (without a sample's shape). Half the change in each element's spin–orbit energy is Fe +0.149, Sn −0.001. That splits what two elements cause together equally between them, and would add up to the first part if second order were exact.", "Orbital moments are means over a site's atoms, projected on orthogonalised (Löwdin) atomic orbitals, in second variation, and positive where parallel to the atom's spin.", "The dipolar part is summed over the spin density of the run without spin–orbit coupling. It leaves out each atom's field on itself, taking an atom to be all the points that lie nearest to it. With touching spheres as the atoms, it would be −0.020 meV per magnetic atom, in place of −0.022.", "In its projected form, r²SCAN sees the spin density only along the direction that is being tested, so a tilt of the spins away from that direction has no exchange field. Symmetry lets the spins cant when they lie along some of these directions. The projected form leaves out the energy of that canting, which can exceed the whole anisotropy, and reverse its sign.", "The finest k-mesh has 1,024 points. The directions' energies are summed on it by tetrahedra, which have no smearing but converge more slowly with the k-mesh. The density, the spin and orbital moments and the elements' shares have a Gaussian smearing of 0.1 eV. The PAW data and the cutoff, of 561 eV, are the defaults of the DFT code.", "The remaining notes are on the crystal's structure and ground state.", "Another structure of this formula, one from the Materials Project in space group R-3m, lies 18 meV per atom below the crystal."]}, "run_times": {"this_property": ["r²SCAN single point (20 atoms, 128 k-points, spin-polarised): 38 s on 8 vCPUs (Intel Xeon).", "NumPy and SciPy, dipolar sum over the spin density: 12 s on 8 vCPUs (Intel Xeon).", "r²SCAN single point with force-theorem magnetic anisotropy, continued from the converged state (20 atoms, 128 k-points, 1,024-point k-mesh for the non-self-consistent bands, spin-polarised): 7.1 min on 8 vCPUs (Intel Xeon).", "Together these used 63 vCPU-minutes."]}}